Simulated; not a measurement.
{"material": "amorphous SiO₂/largely crystalline HfO₂ with an oxide layer of 75% Sr and 25% Sn", "family": "dipole layers between amorphous silica and largely crystalline hafnia", "design": {"dopant": "Sr", "codopant": "Sn", "share": 25}, "added_cations_1e14_per_cm2": {"Sn": 1.81, "Sr": 5.44}, "method": "Learned potentials made this structure. NEP89 quenched the two films, and PET-MAD relaxed them, and then, with every mass set to 25 u, melted the middle of the stack at 5000 K, held it at 3200 K for 4.5 ps, cooled it to 1400 K in 9 ps and then to 100 K, and relaxed it. r²SCAN at 500 eV (PAW, Γ point, dipole correction) then relaxed it for up to 12 steps, towards 0.12 eV/Å. Atoms tagged 0 stayed where the potentials put them, and those tagged 2 moved as one body. The undoped stacks' and crystalline oxides' values were calculated beforehand in the DFT code, with the same PAW files. A threshold shift is the vacuum step of a blank, which is the same stack with a layer of HfO₂, less this stack's.", "check_against_measurements": "This method missed its check: for six elements, differences between mean shifts were 0.32 V off, where 0.25 was allowed and predicting no change gives 0.44. That supports a large change's direction, and not its size. The other quantities are unchecked. No measured shift was compared for Sn. Measured with Sr alone, in other stacks: the most negative of five caps of unknown dose (Kirsch et al., Applied Physics Letters, 2008), whose shifts were 0.25 to 0.6 V in size (Sivasubramani et al., VLSI Symposium 2007).", "limits": "There is no silicon channel, gate metal or fixed charge, and the layer was put at the interface by hand. The potentials have no explicit long-range electrostatics. PET-MAD's energies favour large dipoles more than r²SCAN's do, so it probably exaggerates differences between layers. The slab's free faces can set its gap. The melt's height is fixed by an assumed volume for each oxide, which the added thickness mostly repeats.", "note": "This is one small glass. Its step scatters from glass to glass by 0.6 to 1.2 V, depending on the layer, so only the mean of many is a prediction. A state's shares are as the DFT code divides it among the atoms, and another division would give other shares.", "zero_of_the_shifts": "The blank only adds HfO₂ to HfO₂, which should shift nothing, yet its vacuum step lies 0.26 ± 0.05 V from that of the stack with no layer, for an unknown cause. So the zero of these shifts is unsure by about that much, and those from the blank were mostly more negative than the measured ones.", "threshold_shift_of_all_cells_V": {"mean": -0.89, "standard_error": 0.088, "cells": 121, "mean_from_the_stack_with_no_layer": -0.623}, "r2SCAN": {"vacuum_step_hafnia_less_silica_eV": 0.239, "slab_gap_eV": 2.596, "highest_filled_state_shares": {"O": 0.96, "Si": 0.0, "Hf": 0.04, "Sr": 0.0, "Sn": 0.0}, "lowest_empty_state_shares": {"O": 0.58, "Si": 0.04, "Hf": 0.04, "Sr": 0.05, "Sn": 0.29}, "threshold_shift_V": -1.879, "largest_force_left_eV_per_angstrom": 0.089, "dopants": {"Sn": {"effective_coordination_number": 4.89, "oxygen_bond_angstrom": 2.031, "share_of_its_oxygens_on_Si": 0.3, "share_of_its_oxygens_on_Hf": 0.7}, "Sr": {"effective_coordination_number": 5.69, "oxygen_bond_angstrom": 2.583, "share_of_its_oxygens_on_Si": 0.3, "share_of_its_oxygens_on_Hf": 0.87}}, "Si_O_Si_bridges": 43, "oxygens_on_one_Si": 10, "O_O_bonds": 0}, "HSE06_on_that_structure": {"vacuum_step_hafnia_less_silica_eV": 0.202, "slab_gap_eV": 3.648}, "structure_from_the_learned_potentials": {"cell_angstrom": [10.5, 10.5, 29.0], "elements": "O O Si O Si O Si O O O O Si O Si O O Si O O O O O O Si O O O O Si O O O Si Si Si O O Si O O Si O Si O O Si Si O O Si O Si Si O Si Si O O O O O O O O O O O Si O O Si Si O O Hf Hf O O O Hf Hf O O O O Hf Hf O Hf O Hf Hf O O O O O O O Hf Hf O O O O O O O O O Hf Hf O O O Hf Hf O O Hf O Hf O O O O Hf O Hf Hf O Hf Hf O O O O O Hf O Hf O O O O Sr O Sn Sr O Sr O Sr O Sr O O O Sr O Sn O", "tags": "000011001110110101010000001100001000010110110011101011110100011001001010111221221112122122212111212211112111122112121222212221112221122212121221111111111111111111", "positions_angstrom": [[2.664, 7.051, 7.418], [5.564, 3.476, 7.889], [6.219, 0.589, 6.919], [2.446, 10.055, 8.829], [5.751, 2.697, 11.245], [6.138, 1.318, 10.454], [6.163, 3.412, 6.389], [1.375, 8.033, 5.385], [0.178, 6.83, 11.907], [6.692, 6.404, 9.958], [2.718, 7.13, 12.239], [8.824, 4.387, 7.207], [4.867, 2.434, 12.563], [8.739, 2.87, 11.525], [7.292, 1.156, 8.031], [1.624, 5.348, 10.536], [5.41, 6.345, 5.895], [4.208, 6.932, 9.867], [6.736, 7.254, 5.586], [10.478, 9.72, 10.096], [0.376, 8.959, 7.637], [8.032, 5.595, 7.887], [9.531, 3.603, 8.447], [0.558, 3.048, 8.469], [3.46, 4.846, 8.468], [6.916, 9.828, 6.185], [5.389, 5.564, 12.128], [7.184, 3.343, 11.726], [0.179, 8.973, 6.038], [4.008, 6.889, 5.201], [3.392, 2.081, 8.49], [5.607, 4.732, 5.572], [0.865, 4.04, 11.083], [7.649, 8.38, 6.377], [3.836, 6.4, 8.345], [9.908, 4.815, 6.066], [5.872, 1.86, 5.922], [9.63, 7.343, 12.988], [5.21, 6.528, 7.494], [1.612, 7.824, 9.839], [9.124, 8.959, 10.593], [7.77, 8.082, 7.987], [5.453, 6.751, 10.945], [9.015, 7.453, 9.969], [9.162, 8.438, 5.739], [3.307, 0.58, 7.867], [7.878, 6.818, 8.964], [9.131, 8.816, 12.272], [8.692, 1.838, 10.26], [0.934, 4.253, 5.961], [1.555, 3.579, 12.444], [4.21, 3.451, 8.753], [7.508, 0.909, 9.648], [0.736, 3.28, 15.106], [1.116, 9.149, 9.063], [4.213, 1.708, 13.858], [0.987, 2.714, 5.339], [4.75, 3.532, 10.292], [1.383, 4.032, 7.49], [1.86, 5.415, 5.328], [4.829, 0.07, 7.615], [1.126, 2.902, 9.95], [7.871, 9.895, 10.142], [2.594, 0.757, 6.412], [7.766, 3.491, 6.407], [9.735, 4.122, 11.247], [0.278, 0.039, 5.532], [2.464, 6.873, 5.798], [5.102, 0.416, 14.335], [0.528, 1.597, 7.721], [1.602, 6.864, 11.14], [1.073, 1.298, 6.191], [6.314, 7.441, 17.796], [4.87, 2.25, 17.964], [10.376, 5.232, 18.869], [2.299, 8.798, 23.378], [0.829, 8.801, 21.984], [8.426, 1.744, 18.592], [8.8, 8.81, 21.777], [2.301, 1.796, 23.377], [0.81, 2.066, 13.69], [1.068, 8.71, 17.532], [0.167, 3.515, 17.738], [1.154, 0.05, 23.799], [3.861, 8.118, 17.575], [2.3, 5.294, 23.375], [10.217, 3.548, 22.262], [2.058, 1.959, 19.03], [7.554, 5.3, 23.362], [3.598, 7.047, 23.748], [4.963, 7.049, 22.272], [3.881, 1.761, 19.624], [3.597, 0.048, 23.753], [10.31, 0.55, 17.399], [4.533, 5.144, 17.769], [8.301, 6.42, 13.008], [8.8, 1.799, 21.78], [10.327, 7.363, 14.432], [0.832, 5.297, 21.979], [4.961, 0.049, 22.275], [3.78, 5.373, 19.62], [0.174, 0.44, 14.7], [4.777, 7.071, 20.084], [1.97, 5.28, 18.937], [3.546, 8.803, 21.792], [6.983, 6.194, 15.556], [10.402, 7.005, 20.028], [4.717, 3.604, 20.169], [6.082, 10.174, 17.658], [6.076, 8.8, 21.979], [4.964, 3.548, 22.272], [1.211, 7.27, 15.931], [10.024, 3.617, 20.149], [6.078, 1.797, 21.985], [3.132, 0.665, 16.619], [10.219, 7.049, 22.261], [5.129, 8.732, 18.893], [8.851, 7.052, 23.73], [6.408, 0.047, 23.797], [7.553, 8.8, 23.364], [8.804, 5.301, 21.777], [8.157, 7.192, 16.992], [1.153, 3.549, 23.799], [8.849, 0.052, 23.74], [3.55, 1.796, 21.791], [8.248, 8.993, 15.963], [5.161, 1.085, 16.424], [10.194, 6.507, 17.09], [7.555, 1.798, 23.368], [10.215, 0.052, 22.265], [3.598, 3.544, 23.748], [10.425, 8.802, 19.207], [8.119, 0.09, 17.4], [6.078, 5.3, 21.978], [6.408, 3.552, 23.793], [1.156, 7.046, 23.793], [2.088, 8.864, 15.123], [8.848, 3.55, 23.733], [4.776, 6.662, 16.557], [3.55, 5.295, 21.792], [10.473, 1.907, 19.064], [0.832, 1.8, 21.983], [6.41, 7.051, 23.792], [4.689, 10.457, 20.006], [4.313, 2.738, 15.113], [7.462, 3.664, 19.87], [2.705, 1.211, 13.51], [1.366, 10.36, 16.252], [3.684, 9.036, 13.34], [2.714, 5.984, 15.803], [3.303, 5.074, 13.426], [8.384, 5.263, 18.217], [2.521, 3.539, 16.876], [5.792, 7.992, 11.986], [8.911, 3.525, 16.228], [10.474, 0.068, 20.102], [7.321, 1.338, 15.986], [4.762, 7.097, 14.525], [8.293, 0.037, 14.019], [8.62, 8.779, 18.474], [6.443, 6.655, 13.569], [9.345, 2.091, 12.838]]}, "structure_after_r2SCAN": {"cell_angstrom": [10.5, 10.5, 29.0], "elements": "O O Si O Si O Si O O O O Si O Si O O Si O O O O O O Si O O O O Si O O O Si Si Si O O Si O O Si O Si O O Si Si O O Si O Si Si O Si Si O O O O O O O O O O O Si O O Si Si O O Hf Hf O O O Hf Hf O O O O Hf Hf O Hf O Hf Hf O O O O O O O Hf Hf O O O O O O O O O Hf Hf O O O Hf Hf O O Hf O Hf O O O O Hf O Hf Hf O Hf Hf O O O O O Hf O Hf O O O O Sr O Sn Sr O Sr O Sr O Sr O O O Sr O Sn O", "tags": "000011001110110101010000001100001000010110110011101011110100011001001010111221221112122122212111212211112111122112121222212221112221122212121221111111111111111111", "positions_angstrom": [[2.664, 7.051, 7.418], [5.564, 3.476, 7.889], [6.219, 0.589, 6.919], [2.446, 10.055, 8.829], [5.66, 2.671, 11.23], [6.068, 1.307, 10.42], [6.163, 3.412, 6.389], [1.375, 8.033, 5.385], [0.054, 6.818, 11.932], [6.652, 6.444, 9.954], [2.601, 7.079, 12.192], [8.824, 4.387, 7.207], [4.783, 2.354, 12.521], [8.611, 2.913, 11.48], [7.292, 1.156, 8.031], [1.441, 5.375, 10.439], [5.41, 6.345, 5.895], [4.171, 6.974, 9.841], [6.736, 7.254, 5.586], [10.434, 9.776, 10.069], [0.376, 8.959, 7.637], [8.032, 5.595, 7.887], [9.531, 3.603, 8.447], [0.558, 3.048, 8.469], [3.46, 4.846, 8.468], [6.916, 9.828, 6.185], [5.299, 5.635, 12.122], [7.061, 3.377, 11.678], [0.179, 8.973, 6.038], [4.008, 6.889, 5.201], [3.392, 2.081, 8.49], [5.607, 4.732, 5.572], [0.736, 4.07, 11.059], [7.649, 8.38, 6.377], [3.836, 6.4, 8.345], [9.908, 4.815, 6.066], [5.872, 1.86, 5.922], [9.486, 7.393, 12.972], [5.21, 6.528, 7.494], [1.528, 7.853, 9.855], [9.086, 8.989, 10.564], [7.77, 8.082, 7.987], [5.398, 6.803, 10.937], [9.003, 7.474, 9.952], [9.162, 8.438, 5.739], [3.307, 0.58, 7.867], [7.857, 6.82, 8.971], [9.08, 8.871, 12.224], [8.612, 1.865, 10.234], [0.934, 4.253, 5.961], [1.376, 3.672, 12.456], [4.21, 3.451, 8.753], [7.453, 0.911, 9.643], [0.481, 3.205, 15.063], [1.089, 9.18, 9.068], [3.955, 1.71, 13.761], [0.987, 2.714, 5.339], [4.69, 3.544, 10.293], [1.383, 4.032, 7.49], [1.86, 5.415, 5.328], [4.829, 0.07, 7.615], [1.07, 2.898, 9.969], [7.818, 9.9, 10.113], [2.594, 0.757, 6.412], [7.766, 3.491, 6.407], [9.603, 4.155, 11.18], [0.278, 0.039, 5.532], [2.464, 6.873, 5.798], [4.758, 0.402, 14.32], [0.528, 1.597, 7.721], [1.457, 6.851, 11.125], [1.073, 1.298, 6.191], [5.949, 7.544, 17.736], [4.49, 2.339, 17.882], [9.924, 5.335, 18.754], [1.677, 8.915, 23.228], [0.207, 8.918, 21.835], [7.992, 1.904, 18.366], [8.178, 8.926, 21.628], [1.679, 1.913, 23.228], [0.595, 2.058, 13.612], [0.729, 8.855, 17.544], [-0.246, 3.646, 17.619], [0.532, 0.166, 23.649], [3.499, 8.226, 17.447], [1.678, 5.411, 23.226], [9.595, 3.664, 22.113], [1.585, 2.046, 18.87], [6.932, 5.417, 23.212], [2.976, 7.164, 23.598], [4.341, 7.166, 22.122], [3.391, 1.859, 19.493], [2.975, 0.164, 23.603], [9.9, 0.691, 17.224], [4.164, 5.246, 17.702], [8.111, 6.549, 12.99], [8.178, 1.916, 21.63], [10.141, 7.441, 14.425], [0.21, 5.414, 21.83], [4.339, 0.165, 22.125], [3.286, 5.498, 19.495], [-0.073, 0.417, 14.549], [4.244, 7.197, 19.956], [1.508, 5.464, 18.744], [2.924, 8.919, 21.642], [6.699, 6.222, 15.489], [9.861, 7.091, 19.93], [4.144, 3.712, 20.029], [5.719, 10.274, 17.591], [5.454, 8.917, 21.829], [4.342, 3.665, 22.122], [0.957, 7.36, 15.964], [9.489, 3.722, 19.998], [5.456, 1.914, 21.836], [2.761, 0.806, 16.526], [9.597, 7.166, 22.111], [4.726, 8.834, 18.812], [8.229, 7.169, 23.58], [5.786, 0.164, 23.647], [6.931, 8.917, 23.214], [8.182, 5.418, 21.627], [7.809, 7.272, 16.937], [0.531, 3.666, 23.649], [8.227, 0.168, 23.591], [2.928, 1.912, 21.642], [7.849, 9.052, 15.818], [4.801, 1.15, 16.364], [9.844, 6.661, 17.041], [6.933, 1.914, 23.218], [9.593, 0.168, 22.115], [2.976, 3.661, 23.598], [10.032, 8.897, 19.175], [7.751, 0.165, 17.271], [5.456, 5.417, 21.828], [5.786, 3.669, 23.643], [0.534, 7.163, 23.644], [1.818, 8.939, 15.138], [8.226, 3.667, 23.584], [4.452, 6.757, 16.494], [2.928, 5.412, 21.642], [10.007, 2.035, 18.933], [0.21, 1.917, 21.833], [5.788, 7.168, 23.642], [4.168, 10.552, 19.863], [3.988, 2.806, 14.962], [6.915, 3.753, 19.661], [2.478, 1.224, 13.303], [1.012, 10.447, 16.205], [3.354, 9.078, 13.298], [2.43, 6.058, 15.723], [3.177, 5.098, 13.452], [7.958, 5.367, 18.051], [2.145, 3.623, 16.794], [5.69, 8.076, 11.947], [8.503, 3.514, 16.105], [9.908, 0.204, 19.959], [6.956, 1.38, 15.831], [4.522, 7.204, 14.461], [8.022, 0.051, 13.923], [8.271, 8.884, 18.333], [6.252, 6.793, 13.564], [9.154, 2.136, 12.798]]}, "run_times": ["melt and quench of 2 cells with the learned potential PET-MAD, 64 runs (162 atoms): 2,131 to 4,715 s each on 4 vCPUs (AMD EPYC, Intel Xeon).", "r²SCAN relaxation, 127 runs (162 atoms): 116 to 2,075 s each on 16 vCPUs (AMD EPYC, Intel Xeon).", "HSE06 single point, 3 runs (162 atoms): 518 to 958 s each on 16 vCPUs (AMD EPYC)."]}